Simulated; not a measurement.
{"formula": "Ba6Rh2Pt", "space_group": "P-31m", "property": "orbital make-up of the electronic states", "method": {"name": "r²SCAN, with Löwdin's projections of the states", "program": "our DFT code", "known_error": "In our tests on 61 crystals, our DFT code and VASP agreed within 0.05 eV on a centre and 1 point on a share nine times in ten, but another choice of orbitals often changes a share by 10 to 60% of itself, and typically moves a centre by 0.1 eV, or by 0.3 for an early metal's d and 0.7 for a metal's p."}, "notes": ["Our DFT code projects the states on free atoms' orbitals, made orthogonal by Löwdin's method, and our own script averages over energy, so counts and shares are approximate.", "A shell's centre is the mean energy of the middle 80% of its filled states, over all its element's atoms, and its marks are the means around their 10% and 90% points. Its count includes its share of the bonds, so a formally empty shell has one too.", "Energies are from the Fermi level, and states are counted down to −12 eV, or −17 for Ba 5p. A shell may have gaps between its marks, so its centre is a mean and needn't be a level. Weight in a distant band can pull a mark far out, and the centre too.", "Densities of states are of both spins, and are converged to about 5%, except beside narrow peaks and in dips. Those at the Fermi level are averaged over about 0.1 eV, so beside a steep edge they take in its tail.", "The rest of the states lies in shells that aren't named, such as most elements' outer s, or in no orbital, as between the atoms. Most metals' empty p shells aren't projected on, so their neighbours' counts and shares take in part of that weight.", "The empty d shell of Ba is projected on for the shares, and not for the counts.", "The d shell of Ba is wide enough to take in part of the neighbours' states, so its weight at the Fermi level can be too high.", "These states are calculated without spin–orbit coupling, which would split Ba 5p and Pt 5d.", "The remaining notes are on the crystal's structure and ground state.", "r²SCAN can give a metal moments that are too large, or that the real one lacks, and can choose the wrong order."], "caution": "The crystal's structure or ground state is in some doubt; see the notes after the results.", "values": {"filled_shells": {"Ba 5p": {"electrons_per_atom": 6.0, "centre_eV": -13.88, "lower_mark_eV": -14.1, "upper_mark_eV": -13.7}, "Rh 4d": {"electrons_per_atom": 9.1, "centre_eV": -1.54, "lower_mark_eV": -1.9, "upper_mark_eV": -1.3}, "Pt 5d": {"electrons_per_atom": 9.6, "centre_eV": -2.63, "lower_mark_eV": -2.7, "upper_mark_eV": -2.4}}, "states_at_the_fermi_level_per_eV_per_atom": 0.51, "mean_states_per_eV_per_atom_in_ranges_from_the_fermi_level": {"−1.5 to 0 eV": 1.27, "−0.3 to 0 eV": 0.55, "0 to 0.3 eV": 0.62, "0 to 1.5 eV": 0.85}, "shares_at_the_fermi_level_percent": {"Ba 5d": 61, "Rh 4d": 5, "Pt 5d": 1, "the rest": 33}, "states_at_the_fermi_level_per_eV_per_atom_of_its_element": {"Ba 5d": 0.47, "Rh 4d": 0.11, "Pt 5d": 0.052}}, "structure": {"cell": {"a": 7.649, "c": 7.313}, "sites": [["Ba", "6k", 0.3355, 0, 0.2359], ["Rh", "2c", "1/3", "2/3", 0], ["Pt", "1b", 0, 0, 0.5]], "relaxed_in": "r²SCAN", "starting_structure": "a calculated one from the Alexandria database"}, "ground_state": {"method": "r²SCAN", "program": "our DFT code", "energy_above_hull_meV_per_atom": 41, "magnetic_order": "ferromagnetic", "kind_of_order_is_decided_in_this_method": false}, "notes_on_the_results": {"notes": ["Within 1.5 eV of the Fermi level the density of states, per eV and atom and averaged over about 0.1 eV, is highest (5.08) at −1.45 eV. It stays above half of that from −1.58 to −1.27 eV, which reaches beyond those 1.5 eV. Within 1.5 eV of the Fermi level it is lowest (0.45) at −0.95 eV.", "The remaining notes are on the crystal's structure and ground state.", "The magnetic order is undecided, since a rougher run with opposed spins, which are slight within the atomic spheres, ended near or below parallel spins and wasn't followed up."]}, "run_times": {"this_property": ["Our DFT code, r²SCAN single point with density of states, 2 runs (9 atoms, 180 k-points, 900-point k-mesh for the density of states, spin-polarised): 50 to 54 s each on 16 vCPUs (AMD EPYC).", "Of these, the runs added for the analysis of the shells (methods run: r²SCAN) used 14 vCPU-minutes.", "Of these, the runs added for the analysis of the Fermi level (methods run: r²SCAN) used 13 vCPU-minutes.", "A calculation may also rest on runs that weren't added for it."]}}